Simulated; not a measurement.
{"series": "Ions by the loss of X from Ru(CO)X2, in the gas", "what_changes": "the ligand X", "about": "These values are gathered from the members' own records, and the series may have further members that aren't given here. A pair of members is compared in the methods that have both. The methods disagree on it if two put it in opposite orders, each by more than any stated margin, and it's otherwise too close to tell if one is within that margin. Signs are counted likewise. A percentage is null where the mean size is within the margin. Agreement between methods doesn't show that they're right.", "quantities": [{"quantity": "the threshold at 0 K of dissociative attachment, with the electron on what is lost, in eV", "methods_and_checks": ["A threshold is the least energy that an electron has to bring for the parts at rest, with no barrier or resonance calculated, and a negative one means that the step gives out energy. Single points in PySCF, in a triple-zeta basis with diffuse functions (quadruple zeta for CCSD(T)), on ωB97X-D3(BJ) structures, with a shared spin–orbit shift and, unless the value is vertical, zero-point energy. A member may never have been made. Each ion has the lowest form that any start reached. Other isomers weren't searched for, and may lie lower. Thresholds of attachment aren't checked against measurements."], "members": [{"member": "e⁻ + Ru(allyl)2(CO) → Ru(allyl)(CO) + allyl⁻ (X = allyl, allyl)", "ωB97M-V": 2.3, "PBE0-D3(BJ)": 2.38, "r²SCAN-D4": 2.49, "B2GP-PLYP-D3(BJ)": 2.65}, {"member": "e⁻ + RuH2(CO) → RuH(CO) + H⁻ (X = H)", "ωB97M-V": 2.09, "PBE0-D3(BJ)": 2.2, "r²SCAN-D4": 2.25, "B2GP-PLYP-D3(BJ)": 2.37, "CCSD(T)": 2.25}, {"member": "e⁻ + RuF2(CO) → RuF(CO) + F⁻ (X = F)", "ωB97M-V": 0.95, "PBE0-D3(BJ)": 0.96, "r²SCAN-D4": 1.17, "B2GP-PLYP-D3(BJ)": 0.78, "CCSD(T)": 0.87}, {"member": "e⁻ + RuCl2(CO) → RuCl(CO) + Cl⁻ (X = Cl)", "note": "The doublet of RuCl(CO) lies too close to its quartet to be sure of its spin.", "ωB97M-V": -0.18, "PBE0-D3(BJ)": -0.09, "r²SCAN-D4": 0.08, "B2GP-PLYP-D3(BJ)": -0.17, "CCSD(T)": -0.19}, {"member": "e⁻ + RuBr2(CO) → RuBr(CO) + Br⁻ (X = Br)", "note": "The doublet of RuBr(CO) lies too close to its quartet to be sure of its spin.", "ωB97M-V": -0.41, "PBE0-D3(BJ)": -0.29, "r²SCAN-D4": -0.13, "B2GP-PLYP-D3(BJ)": -0.32, "CCSD(T)": -0.41}, {"member": "e⁻ + RuI2(CO) → RuI(CO) + I⁻ (X = I)", "note": "The methods disagree on the spin of RuI(CO): the doublet is lower in B2GP-PLYP-D3(BJ), by up to 0.02 eV. The relaxed RuI(CO) is taken as the quartet in every method.", "ωB97M-V": -0.64, "PBE0-D3(BJ)": -0.45, "r²SCAN-D4": -0.29, "B2GP-PLYP-D3(BJ)": -0.39, "CCSD(T)": -0.55}, {"member": "e⁻ + Ru(acac)2(CO) → Ru(acac)(CO) + acac⁻ (X = acac, acetylacetonato)", "ωB97M-V": 1.0, "PBE0-D3(BJ)": 1.04, "r²SCAN-D4": 1.17, "B2GP-PLYP-D3(BJ)": 1.17}, {"member": "e⁻ + Ru(Me-amd)2(CO) → Ru(Me-amd)(CO) + Me-amd⁻ (X = Me-amd, N,N'-dimethylacetamidinato)", "ωB97M-V": 1.85, "PBE0-D3(BJ)": 1.95, "r²SCAN-D4": 1.99, "B2GP-PLYP-D3(BJ)": 2.07}], "agreement": {"margin": 0.05, "all methods": {"on_each_member's_sign": {"agree": 7, "disagree": 1}, "on_each_pair's_order": {"agree": 27, "disagree": 0, "too_close_to_tell": 1}}, "PBE0-D3(BJ) against ωB97M-V": {"on_each_member's_sign": {"agree": 8, "disagree": 0}, "on_each_pair's_order": {"agree": 27, "disagree": 0, "too_close_to_tell": 1}, "mean_difference": 0.0925, "mean_absolute_difference_as_percent_of_the_mean_size": 7.9, "mean_absolute_difference_in_changes_between_members_as_percent_of_their_mean_size": 4.5}, "r²SCAN-D4 against ωB97M-V": {"on_each_member's_sign": {"agree": 7, "disagree": 1}, "on_each_pair's_order": {"agree": 27, "disagree": 0, "too_close_to_tell": 1}, "mean_difference": 0.221, "mean_absolute_difference_as_percent_of_the_mean_size": 18.8, "mean_absolute_difference_in_changes_between_members_as_percent_of_their_mean_size": 6.0}, "B2GP-PLYP-D3(BJ) against ωB97M-V": {"on_each_member's_sign": {"agree": 8, "disagree": 0}, "on_each_pair's_order": {"agree": 27, "disagree": 0, "too_close_to_tell": 1}, "mean_difference": 0.15, "mean_absolute_difference_as_percent_of_the_mean_size": 16.3, "mean_absolute_difference_in_changes_between_members_as_percent_of_their_mean_size": 14.1}, "CCSD(T) against ωB97M-V": {"on_each_member's_sign": {"agree": 5, "disagree": 0}, "on_each_pair's_order": {"agree": 10, "disagree": 0}, "mean_difference": 0.032, "mean_absolute_difference_as_percent_of_the_mean_size": 8.0, "mean_absolute_difference_in_changes_between_members_as_percent_of_their_mean_size": 8.5}}}, {"quantity": "the threshold at 0 K of dissociative ionisation, in eV", "methods_and_checks": ["A threshold is the least energy that an electron has to bring for the parts at rest, with no barrier or resonance calculated, and a negative one means that the step gives out energy. Single points in PySCF, in a triple-zeta basis with diffuse functions (quadruple zeta for CCSD(T)), on ωB97X-D3(BJ) structures, with a shared spin–orbit shift and, unless the value is vertical, zero-point energy. A member may never have been made. Each ion has the lowest form that any start reached. Other isomers weren't searched for, and may lie lower. The check that follows covers only the members that are marked as within it. On 16 measured thresholds of dissociative ionisation (of halomethanes, three hydrides and three carbonyls), ωB97M-V is off by a mean of 0.25 eV (2.1%), which passes the limit of 3% that was set beforehand, as do its trends."], "members": [{"member": "e⁻ + Ru(allyl)2(CO) → Ru(allyl)(CO)⁺ + allyl + 2 e⁻ (X = allyl, allyl)", "ωB97M-V": 9.75, "PBE0-D3(BJ)": 9.8, "r²SCAN-D4": 9.84, "B2GP-PLYP-D3(BJ)": 10.08}, {"member": "e⁻ + RuH2(CO) → RuH(CO)⁺ + H + 2 e⁻ (X = H)", "ωB97M-V": 10.73, "PBE0-D3(BJ)": 10.8, "r²SCAN-D4": 11.08, "B2GP-PLYP-D3(BJ)": 11.03, "CCSD(T)": 11.02}, {"member": "e⁻ + RuF2(CO) → RuF(CO)⁺ + F + 2 e⁻ (X = F)", "note": "The quintet of RuF(CO)⁺ lies too close to its triplet to be sure of its spin.", "ωB97M-V": 12.86, "PBE0-D3(BJ)": 12.95, "r²SCAN-D4": 13.25, "B2GP-PLYP-D3(BJ)": 12.99, "CCSD(T)": 13.05}, {"member": "e⁻ + RuCl2(CO) → RuCl(CO)⁺ + Cl + 2 e⁻ (X = Cl)", "ωB97M-V": 11.85, "PBE0-D3(BJ)": 11.98, "r²SCAN-D4": 12.16, "B2GP-PLYP-D3(BJ)": 11.95, "CCSD(T)": 11.96}, {"member": "e⁻ + RuI2(CO) → RuI(CO)⁺ + I + 2 e⁻ (X = I)", "note": "The spin–orbit shift, which is only rough for a transition metal's ions, is 0.30 eV for this value.", "ωB97M-V": 10.38, "PBE0-D3(BJ)": 10.62, "r²SCAN-D4": 10.72, "B2GP-PLYP-D3(BJ)": 10.6, "CCSD(T)": 10.49}, {"member": "e⁻ + Ru(acac)2(CO) → Ru(acac)(CO)⁺ + acac + 2 e⁻ (X = acac, acetylacetonato)", "ωB97M-V": 10.82, "PBE0-D3(BJ)": 10.85, "r²SCAN-D4": 10.96, "B2GP-PLYP-D3(BJ)": 11.2}, {"member": "e⁻ + Ru(Me-amd)2(CO) → Ru(Me-amd)(CO)⁺ + Me-amd + 2 e⁻ (X = Me-amd, N,N'-dimethylacetamidinato)", "ωB97M-V": 9.99, "PBE0-D3(BJ)": 9.94, "r²SCAN-D4": 9.97, "B2GP-PLYP-D3(BJ)": 10.41}], "agreement": {"margin": 0.05, "all methods": {"on_each_member's_sign": {"agree": 7, "disagree": 0}, "on_each_pair's_order": {"agree": 20, "disagree": 1}}, "PBE0-D3(BJ) against ωB97M-V": {"on_each_member's_sign": {"agree": 7, "disagree": 0}, "on_each_pair's_order": {"agree": 20, "disagree": 0, "too_close_to_tell": 1}, "mean_difference": 0.08, "mean_absolute_difference_as_percent_of_the_mean_size": 0.9, "mean_absolute_difference_in_changes_between_members_as_percent_of_their_mean_size": 8.2}, "r²SCAN-D4 against ωB97M-V": {"on_each_member's_sign": {"agree": 7, "disagree": 0}, "on_each_pair's_order": {"agree": 20, "disagree": 1}, "mean_difference": 0.229, "mean_absolute_difference_as_percent_of_the_mean_size": 2.1, "mean_absolute_difference_in_changes_between_members_as_percent_of_their_mean_size": 14.5}, "B2GP-PLYP-D3(BJ) against ωB97M-V": {"on_each_member's_sign": {"agree": 7, "disagree": 0}, "on_each_pair's_order": {"agree": 21, "disagree": 0}, "mean_difference": 0.269, "mean_absolute_difference_as_percent_of_the_mean_size": 2.5, "mean_absolute_difference_in_changes_between_members_as_percent_of_their_mean_size": 11.6}, "CCSD(T) against ωB97M-V": {"on_each_member's_sign": {"agree": 4, "disagree": 0}, "on_each_pair's_order": {"agree": 6, "disagree": 0}, "mean_difference": 0.175, "mean_absolute_difference_as_percent_of_the_mean_size": 1.5, "mean_absolute_difference_in_changes_between_members_as_percent_of_their_mean_size": 7.2}}}, {"quantity": "the threshold at 0 K of dissociative attachment, with the electron on what remains, in eV", "methods_and_checks": ["A threshold is the least energy that an electron has to bring for the parts at rest, with no barrier or resonance calculated, and a negative one means that the step gives out energy. Single points in PySCF, in a triple-zeta basis with diffuse functions (quadruple zeta for CCSD(T)), on ωB97X-D3(BJ) structures, with a shared spin–orbit shift and, unless the value is vertical, zero-point energy. A member may never have been made. Each ion has the lowest form that any start reached. Other isomers weren't searched for, and may lie lower. Thresholds of attachment aren't checked against measurements."], "members": [{"member": "e⁻ + Ru(allyl)2(CO) → Ru(allyl)(CO)⁻ + allyl (X = allyl, allyl)", "note": "The triplet of Ru(allyl)(CO)⁻ lies too close to its singlet to be sure of its spin.", "ωB97M-V": 1.95, "PBE0-D3(BJ)": 1.84, "r²SCAN-D4": 1.75, "B2GP-PLYP-D3(BJ)": 1.69}, {"member": "e⁻ + RuH2(CO) → RuH(CO)⁻ + H (X = H)", "note": "The methods disagree on the spin of RuH(CO)⁻: the singlet is lower in r²SCAN-D4, by up to 0.35 eV. The relaxed RuH(CO)⁻ is taken as the triplet in every method. In the reference determinant of B2GP-PLYP-D3(BJ), RuH(CO)⁻ is a mixture of spins (⟨S²⟩ is 2.17, against 2.00 for a pure triplet), which makes B2GP-PLYP-D3(BJ) less sure.", "ωB97M-V": 1.84, "PBE0-D3(BJ)": 1.91, "r²SCAN-D4": 2.24, "B2GP-PLYP-D3(BJ)": 1.84, "CCSD(T)": 1.85}, {"member": "e⁻ + RuF2(CO) → RuF(CO)⁻ + F (X = F)", "ωB97M-V": 2.11, "PBE0-D3(BJ)": 1.95, "r²SCAN-D4": 2.12, "B2GP-PLYP-D3(BJ)": 1.66, "CCSD(T)": 1.86}, {"member": "e⁻ + RuCl2(CO) → RuCl(CO)⁻ + Cl (X = Cl)", "ωB97M-V": 0.98, "PBE0-D3(BJ)": 0.98, "r²SCAN-D4": 1.07, "B2GP-PLYP-D3(BJ)": 0.64, "CCSD(T)": 0.8}, {"member": "e⁻ + RuI2(CO) → RuI(CO)⁻ + I (X = I)", "ωB97M-V": -0.3, "PBE0-D3(BJ)": -0.08, "r²SCAN-D4": 0.0, "B2GP-PLYP-D3(BJ)": -0.31, "CCSD(T)": -0.28}, {"member": "e⁻ + Ru(acac)2(CO) → Ru(acac)(CO)⁻ + acac (X = acac, acetylacetonato)", "note": "The singlet of Ru(acac)(CO)⁻ lies too close to its triplet to be sure of its spin.", "ωB97M-V": 2.6, "PBE0-D3(BJ)": 2.55, "r²SCAN-D4": 2.57, "B2GP-PLYP-D3(BJ)": 2.55}, {"member": "e⁻ + Ru(Me-amd)2(CO) → Ru(Me-amd)(CO)⁻ + Me-amd (X = Me-amd, N,N'-dimethylacetamidinato)", "ωB97M-V": 2.63, "PBE0-D3(BJ)": 2.57, "r²SCAN-D4": 2.44, "B2GP-PLYP-D3(BJ)": 2.68}], "agreement": {"margin": 0.05, "all methods": {"on_each_member's_sign": {"agree": 6, "disagree": 0, "too_close_to_tell": 1}, "on_each_pair's_order": {"agree": 17, "disagree": 3, "too_close_to_tell": 1}}, "PBE0-D3(BJ) against ωB97M-V": {"on_each_member's_sign": {"agree": 7, "disagree": 0}, "on_each_pair's_order": {"agree": 18, "disagree": 1, "too_close_to_tell": 2}, "mean_difference": -0.0129, "mean_absolute_difference_as_percent_of_the_mean_size": 5.4, "mean_absolute_difference_in_changes_between_members_as_percent_of_their_mean_size": 12.7}, "r²SCAN-D4 against ωB97M-V": {"on_each_member's_sign": {"agree": 6, "disagree": 0, "too_close_to_tell": 1}, "on_each_pair's_order": {"agree": 18, "disagree": 2, "too_close_to_tell": 1}, "mean_difference": 0.0543, "mean_absolute_difference_as_percent_of_the_mean_size": 9.8, "mean_absolute_difference_in_changes_between_members_as_percent_of_their_mean_size": 23.6}, "B2GP-PLYP-D3(BJ) against ωB97M-V": {"on_each_member's_sign": {"agree": 7, "disagree": 0}, "on_each_pair's_order": {"agree": 17, "disagree": 2, "too_close_to_tell": 2}, "mean_difference": -0.151, "mean_absolute_difference_as_percent_of_the_mean_size": 9.3, "mean_absolute_difference_in_changes_between_members_as_percent_of_their_mean_size": 19.8}, "CCSD(T) against ωB97M-V": {"on_each_member's_sign": {"agree": 4, "disagree": 0}, "on_each_pair's_order": {"agree": 5, "disagree": 0, "too_close_to_tell": 1}, "mean_difference": -0.1, "mean_absolute_difference_as_percent_of_the_mean_size": 8.8, "mean_absolute_difference_in_changes_between_members_as_percent_of_their_mean_size": 12.4}}}]}